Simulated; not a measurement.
{"formula": "Cs2Zr(IO3)6", "space_group": "R-3", "property": "electronic permittivity and Born charges", "method": {"name": "HSE06 perturbation theory, with the ions held, on the structure from r²SCAN", "program": "dft", "known_error": "In our tests of HSE06 on 19 crystals without moments, the electronic permittivity was typically 2% from the measured one, and at worst 35% too low."}, "notes": ["The indices and the reflectance, at normal incidence, hold well below the gap and above the vibrations, and the polarisability is by Clausius and Mossotti's relation. A single permittivity is a mean over directions, and the single index and the reflectance follow from the mean electronic permittivity. The principal indices are listed lowest first, and the birefringence is their spread.", "Tensors have x along a and y in the plane of a and b, and a Born tensor is that of the atom at its site's listed position, with a row for each direction of the field. An element's sites are numbered in the structure's order.", "The structure's stability wasn't tested in HSE06.", "The values leave out spin–orbit coupling.", "The remaining notes are on the crystal's structure and ground state.", "The gap in r²SCAN is typically 20 to 30% too narrow, by our tests."], "structure": {"cell": {"a": 11.858, "c": 11.83}, "sites": [["Cs", "6c", 0, 0, 0.3377], ["Zr", "3a", 0, 0, 0], ["I", "18f", 0.0187, 0.398, 0.7788], ["O", "18f", 0.0371, 0.1537, 0.1076], ["O", "18f", 0.0362, 0.5793, 0.3574], ["O", "18f", 0.0601, 0.5416, 0.1297]], "relaxed_in": "r²SCAN", "starting_structure": "a measured one from the Crystallography Open Database"}, "values": {"electronic_permittivity": 3.45, "refractive_index": 1.86, "principal_refractive_indices": [1.849, 1.849, 1.873], "birefringence": 0.023, "reflectance_below_the_gap": 0.09, "electronic_polarisability_Å3_per_formula_unit": 51.5, "electronic_permittivity_tensor": [[3.42, 0, 0], [0, 3.42, 0], [0, 0, 3.51]], "born_charges_e": [{"site": "Cs", "mean": 1.42, "tensor": [[1.48, 0.01, 0], [-0.01, 1.48, 0], [0, 0, 1.31]]}, {"site": "Zr", "mean": 6.37, "tensor": [[6.92, 0.02, 0], [-0.02, 6.92, 0], [0, 0, 5.27]]}, {"site": "I", "mean": 3.96, "tensor": [[3.78, 1.2, -0.05], [1.05, 3.86, 0.08], [-0.03, -0.75, 4.23]]}, {"site": "O1", "mean": -2.23, "tensor": [[-1.3, 0.65, 0.32], [1.37, -3.87, -1.1], [0.37, -0.75, -1.52]]}, {"site": "O2", "mean": -1.6, "tensor": [[-1.06, 0.04, -0.32], [-0.16, -1.15, -0.58], [-0.58, 0.23, -2.58]]}, {"site": "O3", "mean": -1.67, "tensor": [[-1.87, 0.87, 0.59], [0.51, -1.69, -0.29], [0.8, -0.53, -1.45]]}]}, "ground_state": {"method": "r²SCAN", "program": "dft", "energy_above_hull_meV_per_atom": 0, "magnetic_order": "none"}, "run_times": {"this_property": ["HSE06 single point (27 atoms, 2×2×2 k-mesh): 18 s on 16 vCPUs (Intel Xeon).", "HSE06 DFPT permittivity and Born charges with their ground state (27 atoms, 2×2×2 k-mesh, further k-points of its own for the field's response): 63 s on 16 vCPUs (AMD EPYC).", "Together these used 22 vCPU-minutes."]}}